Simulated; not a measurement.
{"formula": "Nb2MoSe4S2", "space_group": "R3m", "property": "relaxed structure and formation energy", "method": {"name": "r²SCAN+rVV10", "program": "dft", "known_error": "On layered crystals in our tests, it missed measured formation enthalpies by 0.08 eV per atom and volumes by 1.9% on average. Its competing phases and elements may have used any of our builds. Put on one zero, their energies agreed within 0.13 meV per atom in nine of ten, but about one magnetic run in fifty ended in another state."}, "notes": ["A learned potential took the relaxation's first steps, and DFT finished it. No distortion of lower symmetry was looked for, except any that an order of spins or orbitals brings, so the crystal may be unstable against one.", "The hull is built from a list of measured and predicted phases of these elements, in the same method. Most of those were relaxed by a learned potential and then loosely by DFT, which in a few left the potential's cell as it was.", "In our tests the cohesive energies of 22 transition metals missed by 0.4 eV per atom on average, and a compound carries its elements' errors in proportion.", "A label such as Nb1 counts that element's sites, in the structure's order.", "The formation energy is relative to bcc Nb, bcc Mo, trigonal Se and orthorhombic S₈.", "Our list of phases has no other structure of this formula, so none was compared."], "caution": "Some of these results are doubtful; see the notes after them.", "values": {"formation_energy_eV_per_atom": -0.95, "energy_above_hull_meV_per_atom": 53, "cohesive_energy_eV_per_atom": 5.01, "band_gap_eV": 0.0, "states_at_fermi_level_per_eV_per_atom": 0.06, "unenhanced_sommerfeld_coefficient_mJ_per_K2_per_mol_of_atoms": 0.13, "density_g_per_cm3": 5.85, "volume_Å3_per_atom": 20.86, "magnetic_order": "antiferromagnetic", "kind_of_order_is_decided_in_this_method": true, "net_moment_μB_per_formula_unit": 0.0, "dimensions_of_bonding": 2, "is_polar": true, "nearest_neighbours_Å": {"Mo–S": 2.45, "Nb–Se": 2.58}, "neighbours": {"Nb1 and Nb2": "6 Se at 2.58 Å and 6 Nb at 3.36 Å [NbSe₆ trigonal prism]", "Mo": "6 S at 2.45 Å and 6 Mo at 3.36 Å [MoS₆ trigonal prism]", "Se1, Se2, Se3 and Se4": "3 Nb at 2.58 Å", "S1 and S2": "3 Mo at 2.45 Å"}, "lowest_mixture_of_other_formulas": [{"formula": "Mo3Se4S2", "space_group": "Cmcm", "share_of_atoms": 0.333, "formation_energy_eV_per_atom": -0.834, "structure_is_from": "our own calculations"}, {"formula": "NbSe2", "space_group": "P6_3/mmc", "share_of_atoms": 0.311, "formation_energy_eV_per_atom": -1.009, "structure_is_from": "the Materials Project"}, {"formula": "Nb3S5", "space_group": "P1", "share_of_atoms": 0.237, "formation_energy_eV_per_atom": -1.335, "structure_is_from": "the Materials Project"}, {"formula": "NbSe3", "space_group": "P2_1/m", "share_of_atoms": 0.118, "formation_energy_eV_per_atom": -0.801, "structure_is_from": "the Materials Project"}], "energy_above_that_mixture_meV_per_atom": 53}, "structure": {"cell": {"a": 3.364, "c": 57.467}, "sites": [["Nb", "3a", 0, 0, 0], ["Nb", "3a", 0, 0, 0.2187], ["Mo", "3a", 0, 0, 0.4433], ["Se", "3a", 0, 0, 0.3037], ["Se", "3a", 0, 0, 0.363], ["Se", "3a", 0, 0, 0.8557], ["Se", "3a", 0, 0, 0.915], ["S", "3a", 0, 0, 0.0839], ["S", "3a", 0, 0, 0.1361]], "relaxed_in": "r²SCAN+rVV10", "before_relaxation": {"source": "a calculated one from the Alexandria database", "space_group": "P3m1", "cell": {"a": 3.378, "c": 21.279}, "sites": [["Nb", "1a", 0, 0, 0], ["Nb", "1b", "1/3", "2/3", 0.3318], ["Mo", "1a", 0, 0, 0.6529], ["Se", "1a", 0, 0, 0.2509], ["Se", "1a", 0, 0, 0.4127], ["Se", "1b", "1/3", "2/3", 0.0809], ["Se", "1b", "1/3", "2/3", 0.919], ["S", "1b", "1/3", "2/3", 0.5821], ["S", "1b", "1/3", "2/3", 0.7238]]}}, "notes_on_the_results": {"notes": ["The states at the Fermi level are averaged over about 0.1 eV. Its bands overlap so little that this average may be what gives it most of them, so they and the Sommerfeld coefficient are only rough.", "The crystal's relaxation began in space group P3m1 with 9 atoms in the primitive cell, and didn't keep that symmetry.", "Through its 6 Se, each Nb shares edges with 6 Nb. Through its 6 S, Mo shares edges with 6 Mo.", "The strongest bonds, judged by their lengths, form layers, and the shortest contact between those is Se–S at 3.61 Å.", "DFT often gives a metal weak moments that the real one lacks, so this one's may not be real.", "Any gap is under 0.05 eV, as the valence and conduction bands touch or nearly do.", "Its bands, in r²SCAN+rVV10, touch or overlap only slightly, and that functional can close a real gap."]}, "run_times": {"relaxation_and_ground_state": ["The learned potential PET-MAD, first guess at the structure, which DFT may not use (9 atoms): 13 s on 4 vCPUs (AMD EPYC).", "r²SCAN+rVV10 single point, 13 runs (9 atoms): from 15 s (225 k-points, light settings) to 26 s (216 k-points, spin-polarised, light settings) on 4 vCPUs (AMD EPYC), summing to 4.4 min.", "r²SCAN+rVV10 single point, 27 runs (spin-polarised, light settings): from 6 s (9 atoms, 288 k-points) to 1.8 min (36 atoms, 144 k-points) on 16 vCPUs, summing to 19 min.", "r²SCAN+rVV10 relaxation, 21 runs (spin-polarised): from 19 s (9 atoms, 242 k-points, 7 steps) to 3.5 min (36 atoms, 160 k-points, 4 steps) on 16 vCPUs (AMD EPYC), summing to 34 min.", "r²SCAN+rVV10 single point with band energies, 3 runs (36 atoms, 160 k-points, spin-polarised): from 2.0 min (bands at 10 k-points) to 4.4 min (bands at 130 k-points) on 16 vCPUs (AMD EPYC), summing to 8.5 min.", "Together these used 17 vCPU-hours."]}}